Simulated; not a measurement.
{"formula": "La4N2Te2Se", "space_group": "C2/m", "property": "Seebeck coefficient against doping and temperature", "of": {"carriers": "electrons"}, "method": {"name": "Boltzmann equation at a constant relaxation time, on HSE06's bands with spin–orbit coupling, as our own script fitted them to its levels and r²SCAN's", "program": "The DFT code and BoltzTraP2 26.3.1", "known_error": "In our tests on 16 doped crystals with gaps under 1 eV in r²SCAN, it missed 66 measured coefficients by 20 μV/K in the median, and nine in ten by under 70."}, "notes": ["BoltzTraP2 interpolated the bands from 381 k-points that symmetry leaves distinct, and misses further points near the edges by about 1 meV.", "Each mass is that of one parabolic band with as many electrons and the same conductivity or Seebeck coefficient.", "While one sign of carrier conducts, the coefficient depends on how the relaxation time changes with energy, and not on its length. The second set of values has scattering in proportion to the density of states, which in doped crystals missed measurements by more, nearly always falling short, and sometimes had the wrong sign.", "The highest power factor is sought among the dopings of 10¹⁷ to 10²¹ per cm³ that give the coefficient the carriers' own sign, and leave the Fermi level within 0.5 eV of the gap.", "Doping only moves the Fermi level in the static crystal's bands, which is crude at 10²¹ per cm³. Phonon drag and polarons are left out, and whether the crystal can be so doped or so heated isn't calculated.", "The remaining notes are on the crystal's structure and ground state.", "Without spin–orbit coupling, a narrow gap in r²SCAN+rVV10 of a compound of Sb, Te, Hg or Tl can be too wide as well as too narrow."], "caution": "Some of these results are doubtful; see the notes after them.", "values": {"net_doping_per_cm3": [1e+18, 1e+19, 1e+20, 1e+21], "seebeck_coefficient_microvolt_per_K": {"300 K": [-563, -366, -175, -31], "600 K": [-635, -436, -240, -58], "900 K": [-654, -471, -273, -78]}, "seebeck_coefficient_with_scattering_by_density_of_states_microvolt_per_K": {"300 K": [-525, -328, -143, -50], "600 K": [-613, -416, -224, -81], "900 K": [-642, -468, -274, -103]}, "seebeck_coefficient_by_axis_microvolt_per_K": {"best conducting": {"300 K": [-569, -371, -180, -35], "600 K": [-642, -444, -247, -62], "900 K": [-671, -478, -280, -83]}, "second": {"300 K": [-537, -339, -141, 47], "600 K": [-583, -384, -183, 42], "900 K": [-564, -405, -204, 28]}, "third": {"300 K": [-543, -346, -163, 45], "600 K": [-601, -403, -204, 34], "900 K": [-378, -418, -220, 18]}}, "conductivity_over_relaxation_time_1e18_per_ohm_m_s": {"300 K": [0.038, 0.38, 3.6, 26], "600 K": [0.033, 0.33, 3.2, 25], "900 K": [0.03, 0.3, 2.9, 24]}, "conductivity_over_relaxation_time_by_axis_1e18_per_ohm_m_s": {"best conducting": {"300 K": [0.094, 0.94, 9.2, 75], "600 K": [0.086, 0.86, 8.4, 72], "900 K": [0.081, 0.8, 7.9, 69]}, "second": {"300 K": [0.016, 0.16, 1.4, 2.8], "600 K": [0.01, 0.1, 0.9, 2.5], "900 K": [0.0071, 0.068, 0.62, 2.1]}, "third": {"300 K": [0.0043, 0.042, 0.38, 1.2], "600 K": [0.0031, 0.03, 0.28, 1.0], "900 K": [0.0027, 0.023, 0.21, 0.85]}}, "undoped_seebeck_coefficient_microvolt_per_K": {"600 K": 79, "900 K": 17}, "undoped_seebeck_coefficient_with_scattering_by_density_of_states_microvolt_per_K": {"600 K": 550, "900 K": 194}, "undoped_seebeck_coefficient_by_axis_microvolt_per_K": {"best conducting": {"600 K": -791, "900 K": -478}, "second": {"600 K": 1057, "900 K": 757}, "third": {"600 K": 539, "900 K": 431}}, "undoped_conductivity_over_relaxation_time_1e18_per_ohm_m_s": {"600 K": 6.3e-05, "900 K": 0.0054}, "undoped_conductivity_over_relaxation_time_by_axis_1e18_per_ohm_m_s": {"best conducting": {"600 K": 9.1e-05, "900 K": 0.0092}, "second": {"600 K": 6.6e-05, "900 K": 0.0048}, "third": {"600 K": 3.2e-05, "900 K": 0.0023}}, "undoped_carriers_of_each_sign_per_cm3": {"600 K": 870000000000000.0, "900 K": 8.9e+16}, "fermi_level_above_the_conduction_band_bottom_eV": {"300 K": [-0.11, -0.05, 0.02, 0.2], "600 K": [-0.27, -0.15, -0.02, 0.2], "900 K": [-0.45, -0.27, -0.08, 0.2]}, "conductivity_mass_in_electron_masses": {"300 K": [0.74, 0.74, 0.77, 1.1], "600 K": [0.85, 0.85, 0.88, 1.1], "900 K": [0.95, 0.95, 0.97, 1.2]}, "seebeck_mass_in_electron_masses": {"300 K": [1.7, 1.7, 1.7, 1.0], "600 K": [1.5, 1.5, 1.5, 0.98], "900 K": [1.3, 1.3, 1.3, 0.9]}, "highest_power_factor_over_relaxation_time_1e10_W_per_m_K2_s": {"300 K": 11, "600 K": 21, "900 K": 27}, "doping_at_that_power_factor_per_cm3": {"300 K": 1e+20, "600 K": 2e+20, "900 K": 3e+20}, "seebeck_coefficient_at_that_power_factor_microvolt_per_K": {"300 K": -160, "600 K": -173, "900 K": -181}, "gap_of_these_bands_eV": 1.21}, "structure": {"cell": {"a": 16.084, "b": 4.196, "c": 7.754, "beta": 110.34}, "sites": [["La", "4i", 0.2117, 0, 0.155], ["La", "4i", 0.4591, 0, 0.2396], ["N", "4i", 0.3265, 0, 0.0234], ["Te", "4i", 0.1318, 0, 0.5354], ["Se", "2a", 0, 0, 0]], "relaxed_in": "r²SCAN+rVV10", "starting_structure": "a calculated one from the Alexandria database"}, "ground_state": {"method": "r²SCAN+rVV10", "program": "dft", "energy_above_hull_meV_per_atom": 5, "magnetic_order": "none"}, "notes_on_the_results": {"notes": ["The bands are r²SCAN's, corrected by a fit to HSE06's own levels at 43 k-points. Near the edges the fit misses a point that is left out of it by about 4 meV, on average.", "The bands have a gap of 1.21 eV, against a gap of 0.90 eV in r²SCAN with spin–orbit coupling. HSE06 places f bands only roughly, so these results would be unreliable if the narrow f bands of La lay near a band edge, which this calculation doesn't tell.", "Within 0.3 eV of their bottom, the conduction bands have minima at Γ (one valley) and at the zone-boundary point k = (1, 0, 0) (one valley). Here k is in the reciprocal axes of the conventional cell. Valleys with a barrier of under 15 meV between them count as one.", "The undoped crystal's own electrons and holes change the coefficient by 10 μV/K or more up to 10¹⁸ per cm³ at 900 K, and the second set's often at heavier doping and lower temperature too. Those values hang on the gap, and on giving electrons and holes the same relaxation time.", "The undoped values hang on the gap, and the coefficient above all on the assumption that electrons and holes have the same relaxation time. At 600 and 900 K they hold only for a perfect crystal, since a real one's defects can outnumber so few carriers. At 600 K the coefficient can be tens of μV/K off, since the sums count no state over 18 kT from the Fermi level. At 300 K the gap is too wide for the sums to give them.", "The values without an axis are for grains of all orientations side by side. In so low a symmetry the axes are the conductivity's principal ones, which are found anew at each doping and temperature. It can conduct under 5% as well along the second and along the third as it does at best, so the coefficient there is of little use, and a few carriers of the other sign can set it."]}, "run_times": {"this_property": ["r²SCAN single point, 2 runs (9 atoms): 9 s (36 k-points) and 20 s (160 k-points) on 4 vCPUs (AMD EPYC).", "r²SCAN single point with band energies (9 atoms, 96 k-points, bands at 178 k-points): 14 s on 16 vCPUs (AMD EPYC).", "r²SCAN single point with band energies (9 atoms, 96 k-points, bands at 29 k-points): 19 s on 4 vCPUs (AMD EPYC).", "r²SCAN+SOC single point with band energies, 6 runs (9 atoms, 80 k-points): from 14 s (bands at 7 k-points) to 75 s (bands at 138 k-points) on 16 vCPUs, summing to 3.8 min.", "Gaussian-process model of a hybrid's correction to the bands, 3 runs: 1 to 2 s each on 4 vCPUs (AMD EPYC), summing to 5 s.", "HSE06+SOC single point with band energies, 2 runs (9 atoms, 16 k-points, light settings): 58 s (bands at 20 k-points) and 2.6 min (bands at 16 k-points) on 16 vCPUs.", "BoltzTraP2, band interpolation and Boltzmann transport (9 atoms, 6 bands, 381 irreducible k-points): 4 s on 4 vCPUs (AMD EPYC).", "BoltzTraP2, band interpolation and search for valleys (9 atoms, 6 bands, 381 irreducible k-points): 4 s on 4 vCPUs (AMD EPYC).", "Together these used 2.1 vCPU-hours."]}}